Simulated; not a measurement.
{"molecule": "HfCpF2", "what": "How (cyclopentadienyl)difluorohafnium ionises, takes up an electron and breaks into ions, in the gas", "formula": "C5H5F2Hf", "ligands": {"Cp": "cyclopentadienyl"}, "about": "Each species is calculated as one molecule in vacuum, in its lowest form found. Molecules are chosen to fill series, and some have never been made.", "series": ["The ions of MCpF2, in the gas", "The ions of HfF2X, in the gas", "The ions of HfCpX2, in the gas", "The ions of HfCpₙF2, in the gas", "The ions of HfCp₃₋ₙFₙ, in the gas", "The ions of HfCpFₙ, in the gas", "Ions by the loss of Cp from MCpF2, in the gas", "Ions by the loss of X from HfF2X, in the gas", "Ions by the loss of Cp from HfCpX2, in the gas", "Ions by the loss of Cp from HfCpFₙ, in the gas", "Ions by the loss of F from MCpF2, in the gas", "Ions by the loss of F from HfF2X, in the gas", "Ions by the loss of X from HfCpX2, in the gas", "Ions by the loss of F from HfCpₙF2, in the gas", "Ions by the loss of F from HfCp₃₋ₙFₙ, in the gas", "Ions by the loss of F from HfCpFₙ, in the gas"], "method": {"program": "PySCF 2.15.1, with density fitting. Our own code converges most of its orbitals, by direct minimisation, moves the atoms, and does some of its sums in a faster order.", "structures": "Relaxed in ωB97X-D3(BJ) and def2-TZVP (def2-SVP on C and H past 12 atoms), with core potentials beyond Kr, and with diffuse s and p functions for an anion. Differences of its forces gave the harmonic vibrations. Hirshfeld's charges and spins rest on spherical, spin-restricted Hartree–Fock atoms in their ground configurations, with fractional fillings.", "search": "A neutral's shapes, conformers and spins were searched with the learned potential OrbMol-v2, and then with DFT. Each ion was relaxed in its likely spins, first in def2-SVP, from the neutral's structure, from forms that the potential proposed and, with up to 8 atoms, from stretched and bent ones. It's the lowest form that any start reached, even if its bonds changed. Other isomers weren't searched for, and may lie lower.", "energies": "Differences of single points on those structures, with all electrons and scalar relativity (X2C), in x2c-TZVPPall with diffuse s, p and d functions (on H, x2c-TZVPall with a diffuse s). Each electronic state is the lowest found in ωB97X-D3(BJ), and the other methods start from it. Open shells are unrestricted, and so is a singlet where that was found to lower it. The main method is ωB97M-V, whose VV10 term is added after convergence, and B2GP-PLYP is a double hybrid. Each species has the spin that is lowest in ωB97M-V, unless all three other functionals put another lower. PBE0, and r²SCAN more so, tend to spread a hole or an extra electron too widely, which makes such ions too stable. An anion counts only if it holds its electron, in ωB97M-V and at its own structure, since the energy of one that doesn't depends on the basis.", "CCSD(T)": "On BHandHLYP's determinant of the same state, in x2c-QZVPPall with diffuse s to f functions (on H, x2c-TZVPPall with diffuse s and p). The empty orbitals are cut to the natural ones with fillings over about 10⁻⁴, and MP2 adds the rest. The valence is correlated, with the outer core of groups 1 to 12 and the filled d shell of groups 13 and 14. It isn't extrapolated to a complete basis.", "shared_terms": "Every method's value includes the same spin–orbit shift, from two-component X2C with Boettger's screening, in a split-valence basis, with 30% exact and 70% non-collinear Slater exchange, whose spin part is scaled where a transition metal's spin would otherwise change. In tests that scaling itself lowered a state by up to 0.14 eV (2% of an ionisation energy), and which states had it isn't recorded. The shift can also miss much of a degenerate level's lowering, which matters most in small radicals of heavy metals. Adiabatic values and thresholds are for 0 K, with the same unscaled zero-point energies. Vertical ones have none. An affinity is positive where the anion lies below the neutral.", "neutrals_whose_search_was_refined_in_PBE0-D3(BJ)_in_dft": ["HfCpF2", "HfF2", "Cp"]}, "checks_against_measurements": ["On 24 measured vertical ionisation energies of transition metals' compounds (d⁰ and d¹⁰ halides and oxides, metallocenes and two carbonyls), ωB97M-V is off by a mean of 0.22 eV (2.3%), which passes the limit of 5% that was set beforehand, as do its trends. It had no case like this one, so this counts as unchecked.", "On 23 measured adiabatic ionisation energies of transition metals' compounds (small oxides, carbonyls, Cp compounds and three monofluorides), ωB97M-V is off by a mean of 0.22 eV (2.9%), which passes the limit of 5% that was set beforehand, as do its trends. It had no case like this one, so this counts as unchecked.", "On 36 measured adiabatic electron affinities of transition metals' compounds (mostly oxides and carbonyls, with only two halides), ωB97M-V is off by a mean of 0.20 eV (9.8%), which passes the limit of 12% that was set beforehand, as do its trends. It had no case like this one, so this counts as unchecked.", "On 14 measured vertical detachment energies (two thirds of them of metal halides' closed-shell anions), ωB97M-V is off by a mean of 0.13 eV (2.7%), but that is too few to judge. It gave no value for 1 more. Its mean signed error is -2.0%, and its largest is 0.22 eV. Its differences between related molecules are 17% off, and 5 of the 5 that are clearly not zero have the right sign. The other methods' mean errors are PBE0-D3(BJ) 11.1% on 14, r²SCAN-D4 15.0% on 14, B2GP-PLYP-D3(BJ) 5.4% on 14, CCSD(T) 1.2% on 14.", "On 16 measured thresholds of dissociative ionisation (of halomethanes, three hydrides and three carbonyls), ωB97M-V is off by a mean of 0.25 eV (2.1%), which passes the limit of 3% that was set beforehand, as do its trends. It had no case like this one, so this counts as unchecked.", "Vertical affinities and the other thresholds have no check of their own."], "check_of_the_search": "120 of these molecules, of up to 25 atoms, were drawn at random and calculated again from other starts, with twice the search. Of 63 main-group ones, 59 kept their ionisation energies and adiabatic affinity within 0.05 eV (about 0.5% of an ionisation energy), and in 1 a value changed by over 0.2 eV or only one search found the ion. Of 57 with a transition metal, 54 kept their ionisation energies and adiabatic affinity within 0.05 eV (about 0.5% of an ionisation energy), and in none a value changed by over 0.2 eV or only one search found the ion.", "check_in_a_second_code": "Psi4 1.11 repeated ωB97M-V's single points for 56 small molecules drawn at random, from its own first guess and with no search for the electronic state. Of 99 adiabatic ionisation energies and affinities, 88 agree within 0.02 eV (about 0.2% of an ionisation energy, or 1% of an affinity), and 9 differ by over 0.1 eV. In 8 of those Psi4's total energies are the higher, as they would be if it stopped in a higher state. The median difference is 0.3 meV. ", "doubts": ["Some of these results are doubtful; see the notes after them."], "ionisation": {"vertical_ionisation_energy": {"eV": {"ωB97M-V": 6.81, "PBE0-D3(BJ)": 6.88, "r²SCAN-D4": 6.97, "B2GP-PLYP-D3(BJ)": 6.83, "CCSD(T)": 6.85}, "agreement": "They agree on its sign, and span 0.16 eV (2% of ωB97M-V's).", "of_which_eV": {"spin–orbit": 0.01}}, "adiabatic_ionisation_energy": {"eV": {"ωB97M-V": 6.69, "PBE0-D3(BJ)": 6.74, "r²SCAN-D4": 6.82, "B2GP-PLYP-D3(BJ)": 6.73, "CCSD(T)": 6.76}, "agreement": "They agree on its sign, and span 0.13 eV (2% of ωB97M-V's).", "of_which_eV": {"zero-point": 0.01, "spin–orbit": -0.01}}, "the_ion's_relaxation_from_the_neutral's_structure_in_ωB97M-V_eV": -0.12, "the_orbital_that_is_emptied_in_ωB97M-V": {"percent_on": {"Hf 5d": 60, "Hf 6s": 30, "C 2p": 4, "beyond the free atoms' filled and partly filled shells": 5}, "rms_radius_Å": 1.7, "without_that_electron_it_is_a": "singlet"}}, "attachment": {"vertical_electron_affinity": {"eV": {"ωB97M-V": 0.39, "PBE0-D3(BJ)": 0.36, "r²SCAN-D4": 0.34, "B2GP-PLYP-D3(BJ)": 0.47, "CCSD(T)": 0.53}, "agreement": "They agree on its sign, and span 0.19 eV (49% of ωB97M-V's).", "of_which_eV": {"spin–orbit": 0.01}}, "adiabatic_electron_affinity": {"eV": {"ωB97M-V": 0.47, "PBE0-D3(BJ)": 0.43, "r²SCAN-D4": 0.4, "B2GP-PLYP-D3(BJ)": 0.55, "CCSD(T)": 0.62}, "agreement": "They agree on its sign, and span 0.22 eV (47% of ωB97M-V's).", "of_which_eV": {"zero-point": 0.05, "spin–orbit": 0.0}}, "anion's_vertical_detachment_energy": {"eV": {"ωB97M-V": 0.51, "PBE0-D3(BJ)": 0.48, "r²SCAN-D4": 0.45, "B2GP-PLYP-D3(BJ)": 0.58, "CCSD(T)": 0.65}, "agreement": "They agree on its sign, and span 0.20 eV (39% of ωB97M-V's).", "of_which_eV": {"spin–orbit": 0.01}}, "the_ion's_relaxation_from_the_neutral's_structure_in_ωB97M-V_eV": -0.03, "the_extra_electron's_orbital_in_the_relaxed_anion_in_ωB97M-V": {"percent_on": {"Hf 5d": 48, "Hf 6s": 39, "C 2p": 7, "beyond the free atoms' filled and partly filled shells": 6}, "rms_radius_Å": 2.2, "without_that_electron_it_is_a": "doublet"}}, "breaking": {"a_threshold_is": "The least energy that an electron has to bring, for two parts at rest in their lowest forms. An ion can appear later than that, since no barrier or rate of breaking is calculated, and attachment happens only at the molecule's resonances, which aren't calculated either. A negative threshold means that the step gives out energy. To break a bond into neutrals or an ion pair, an electron usually has to excite the molecule first, which can take several eV more than the energy given. Only the breaks that are listed were calculated, and another, such as one within a ligand or the loss of H2 or HX, may need less.", "breaks": [{"parts": [{"species": "HfF2", "name": "hafnium difluoride", "spins": {"HfF2": "singlet", "HfF2⁺": "doublet", "HfF2⁻": "doublet"}, "in_ωB97M-V_eV": {"adiabatic ionisation energy": 7.78, "adiabatic electron affinity": 0.79}}, {"species": "Cp", "name": "cyclopentadienyl radical", "spins": {"Cp": "doublet", "Cp⁺": "triplet", "Cp⁻": "singlet"}, "in_ωB97M-V_eV": {"adiabatic ionisation energy": 8.32, "adiabatic electron affinity": 1.78}}], "thresholds": [{"bond dissociation energy at 0 K": "HfCpF2 → HfF2 + Cp", "eV": {"ωB97M-V": 4.25, "PBE0-D3(BJ)": 4.44, "r²SCAN-D4": 4.43, "B2GP-PLYP-D3(BJ)": 4.44, "CCSD(T)": 4.19}, "agreement": "They agree on its sign, and span 0.25 eV (6% of ωB97M-V's).", "of_which_eV": {"zero-point": -0.18, "spin–orbit": -0.01}}, {"dissociative ionisation": "e⁻ + HfCpF2 → HfF2⁺ + Cp + 2 e⁻", "eV": {"ωB97M-V": 12.03, "PBE0-D3(BJ)": 11.96, "r²SCAN-D4": 11.91, "B2GP-PLYP-D3(BJ)": 12.12, "CCSD(T)": 12.05}, "agreement": "They agree on its sign, and span 0.21 eV (2% of ωB97M-V's).", "of_which_eV": {"zero-point": -0.16, "spin–orbit": 0.02}, "dissociation_energy_of_HfCpF2⁺_into_these_in_ωB97M-V_eV": 5.34}, {"dissociative ionisation": "e⁻ + HfCpF2 → HfF2 + Cp⁺ + 2 e⁻", "eV": {"ωB97M-V": 12.57, "PBE0-D3(BJ)": 12.69, "r²SCAN-D4": 12.62, "B2GP-PLYP-D3(BJ)": 12.62, "CCSD(T)": 12.58}, "agreement": "They agree on its sign, and span 0.12 eV (1% of ωB97M-V's).", "of_which_eV": {"zero-point": -0.1, "spin–orbit": -0.01}, "dissociation_energy_of_HfCpF2⁺_into_these_in_ωB97M-V_eV": 5.88}, {"dissociative attachment": "e⁻ + HfCpF2 → HfF2⁻ + Cp", "eV": {"ωB97M-V": 3.45, "PBE0-D3(BJ)": 3.53, "r²SCAN-D4": 3.57, "B2GP-PLYP-D3(BJ)": 3.61, "CCSD(T)": 3.42}, "agreement": "They agree on its sign, and span 0.19 eV (6% of ωB97M-V's).", "of_which_eV": {"zero-point": -0.2, "spin–orbit": -0.04}, "dissociation_energy_of_HfCpF2⁻_into_these_in_ωB97M-V_eV": 3.92}, {"dissociative attachment": "e⁻ + HfCpF2 → HfF2 + Cp⁻", "eV": {"ωB97M-V": 2.46, "PBE0-D3(BJ)": 2.71, "r²SCAN-D4": 2.74, "B2GP-PLYP-D3(BJ)": 2.6, "CCSD(T)": 2.38}, "agreement": "They agree on its sign, and span 0.36 eV (15% of ωB97M-V's).", "of_which_eV": {"zero-point": -0.18, "spin–orbit": -0.01}, "dissociation_energy_of_HfCpF2⁻_into_these_in_ωB97M-V_eV": 2.93}, {"ion pair": "e⁻ + HfCpF2 → HfF2⁺ + Cp⁻ + e⁻", "eV": {"ωB97M-V": 10.24, "PBE0-D3(BJ)": 10.23, "r²SCAN-D4": 10.22, "B2GP-PLYP-D3(BJ)": 10.28, "CCSD(T)": 10.24}, "agreement": "They agree on its sign, and span 0.06 eV (1% of ωB97M-V's).", "of_which_eV": {"zero-point": -0.16, "spin–orbit": 0.02}}]}, {"parts": [{"species": "HfCpF", "name": "(cyclopentadienyl)fluorohafnium", "spins": {"HfCpF": "singlet", "HfCpF⁺": "doublet", "HfCpF⁻": "doublet"}, "in_ωB97M-V_eV": {"adiabatic ionisation energy": 6.53, "adiabatic electron affinity": 0.53}}, {"species": "F", "name": "fluorine atom", "spins": {"F": "doublet", "F⁺": "triplet", "F⁻": "singlet"}, "in_ωB97M-V_eV": {"adiabatic ionisation energy": 17.43, "adiabatic electron affinity": 3.34}}], "thresholds": [{"bond dissociation energy at 0 K": "HfCpF2 → HfCpF + F", "eV": {"ωB97M-V": 6.69, "PBE0-D3(BJ)": 6.68, "r²SCAN-D4": 6.9, "B2GP-PLYP-D3(BJ)": 6.79, "CCSD(T)": 6.77}, "agreement": "They agree on its sign, and span 0.22 eV (3% of ωB97M-V's).", "of_which_eV": {"zero-point": -0.08, "spin–orbit": -0.06}}, {"dissociative ionisation": "e⁻ + HfCpF2 → HfCpF⁺ + F + 2 e⁻", "eV": {"ωB97M-V": 13.22, "PBE0-D3(BJ)": 13.08, "r²SCAN-D4": 13.31, "B2GP-PLYP-D3(BJ)": 13.23, "CCSD(T)": 13.3}, "agreement": "They agree on its sign, and span 0.23 eV (2% of ωB97M-V's).", "of_which_eV": {"zero-point": -0.04, "spin–orbit": -0.02}, "dissociation_energy_of_HfCpF2⁺_into_these_in_ωB97M-V_eV": 6.53}, {"dissociative ionisation": "e⁻ + HfCpF2 → HfCpF + F⁺ + 2 e⁻", "eV": {"ωB97M-V": 24.12, "PBE0-D3(BJ)": 24.11, "r²SCAN-D4": 24.43, "B2GP-PLYP-D3(BJ)": 24.16, "CCSD(T)": 24.1}, "agreement": "They agree on its sign, and span 0.33 eV (1% of ωB97M-V's).", "of_which_eV": {"zero-point": -0.08, "spin–orbit": -0.06}, "dissociation_energy_of_HfCpF2⁺_into_these_in_ωB97M-V_eV": 17.43}, {"dissociative attachment": "e⁻ + HfCpF2 → HfCpF⁻ + F", "eV": {"ωB97M-V": 6.16, "PBE0-D3(BJ)": 6.12, "r²SCAN-D4": 6.38, "B2GP-PLYP-D3(BJ)": 6.17, "CCSD(T)": 6.06}, "agreement": "They agree on its sign, and span 0.32 eV (5% of ωB97M-V's).", "of_which_eV": {"zero-point": -0.12, "spin–orbit": -0.06}, "dissociation_energy_of_HfCpF2⁻_into_these_in_ωB97M-V_eV": 6.63}, {"dissociative attachment": "e⁻ + HfCpF2 → HfCpF + F⁻", "eV": {"ωB97M-V": 3.35, "PBE0-D3(BJ)": 3.46, "r²SCAN-D4": 3.62, "B2GP-PLYP-D3(BJ)": 3.44, "CCSD(T)": 3.43}, "agreement": "They agree on its sign, and span 0.27 eV (8% of ωB97M-V's).", "of_which_eV": {"zero-point": -0.08, "spin–orbit": -0.06}, "dissociation_energy_of_HfCpF2⁻_into_these_in_ωB97M-V_eV": 3.82}, {"ion pair": "e⁻ + HfCpF2 → HfCpF⁺ + F⁻ + e⁻", "eV": {"ωB97M-V": 9.88, "PBE0-D3(BJ)": 9.86, "r²SCAN-D4": 10.02, "B2GP-PLYP-D3(BJ)": 9.88, "CCSD(T)": 9.95}, "agreement": "They agree on its sign, and span 0.16 eV (2% of ωB97M-V's).", "of_which_eV": {"zero-point": -0.04, "spin–orbit": -0.01}}]}], "notes": ["In ωB97M-V the lowest dissociative ionisation here is e⁻ + HfCpF2 → HfF2⁺ + Cp + 2 e⁻, at 12.03 eV. It's the lowest in the other methods too.", "In ωB97M-V the lowest dissociative attachment here is e⁻ + HfCpF2 → HfF2 + Cp⁻, at 2.46 eV. It's the lowest in the other methods too."]}, "structures": [{"species": "HfCpF2", "spin": "doublet", "⟨S²⟩_in_ωB97M-V": 0.75, "in_ωB97X-D3(BJ)": {"parts": [{"part": "Hf", "count": 1, "Hirshfeld_charge_e": 0.61, "Hirshfeld_spin": 0.86}, {"part": "Cp", "count": 1, "distances_Å": {"Hf–C": [2.455, 2.488, 2.494, 2.502, 2.508]}, "Hirshfeld_charge_e": -0.02, "Hirshfeld_spin": 0.12}, {"part": "F", "count": 2, "distances_Å": {"Hf–F": 1.928}, "Hirshfeld_charge_e": -0.3, "Hirshfeld_spin": 0.01}], "angles_degrees": {"Cp–Hf–F": [123], "F–Hf–F": [114]}, "zero_point_energy_eV": 2.402, "atoms_Å": "Hf 0.000 0.000 0.000; C -2.252 0.757 0.786; C -2.444 -0.527 0.198; C -2.155 -0.425 -1.181; C -1.752 0.916 -1.455; C -1.849 1.648 -0.235; H -2.401 1.006 1.837; H -2.758 -1.429 0.725; H -2.185 -1.242 -1.903; H -1.503 1.326 -2.434; H -1.602 2.703 -0.102; F 0.782 -1.709 -0.431; F 1.232 1.248 0.800"}}, {"species": "HfCpF2⁺", "spin": "singlet", "spins_relaxed": ["singlet", "triplet"], "starts_relaxed": {"by the learned potential": 44, "by DFT": 4}, "in_ωB97X-D3(BJ)": {"parts": [{"part": "Hf", "count": 1, "Hirshfeld_charge_e": 1.12}, {"part": "Cp", "count": 1, "distances_Å": {"Hf–C": [2.426, 2.431, 2.432, 2.458, 2.458]}, "Hirshfeld_charge_e": 0.33}, {"part": "F", "count": 2, "distances_Å": {"Hf–F": 1.886}, "Hirshfeld_charge_e": -0.23}], "angles_degrees": {"Cp–Hf–F": [121, 122], "F–Hf–F": [115]}, "zero_point_energy_eV": 2.416, "atoms_Å": "Hf 0.000 0.000 0.000; C 1.835 1.280 -0.954; C 1.329 0.418 -1.985; C 0.018 0.842 -2.309; C -0.313 1.928 -1.446; C 0.830 2.223 -0.640; H 2.827 1.224 -0.499; H 1.874 -0.402 -2.461; H -0.638 0.387 -3.055; H -1.253 2.488 -1.453; H 0.903 3.012 0.112; F 0.479 0.166 1.816; F -0.812 -1.636 -0.468"}}, {"species": "HfCpF2⁻", "spin": "singlet", "spins_relaxed": ["singlet", "triplet"], "electronic_energies_of_other_low_spins_over_this_one_eV": {"triplet": {"ωB97M-V": 0.63, "PBE0-D3(BJ)": 0.43, "r²SCAN-D4": 0.37, "B2GP-PLYP-D3(BJ)": 0.68}}, "starts_relaxed": {"by the learned potential": 44, "by DFT": 5}, "in_ωB97X-D3(BJ)": {"parts": [{"part": "Hf", "count": 1, "Hirshfeld_charge_e": 0.15}, {"part": "Cp", "count": 1, "distances_Å": {"Hf–C": [2.463, 2.481, 2.495, 2.597, 2.603]}, "Hirshfeld_charge_e": -0.46}, {"part": "F", "count": 2, "distances_Å": {"Hf–F": 1.957}, "Hirshfeld_charge_e": -0.34}], "angles_degrees": {"Cp–Hf–F": [118, 127], "F–Hf–F": [115]}, "zero_point_energy_eV": 2.349, "atoms_Å": "Hf 0.000 0.000 0.000; C -2.304 0.925 0.780; C -2.445 -0.405 0.287; C -2.168 -0.358 -1.113; C -1.759 0.970 -1.456; C -1.893 1.756 -0.273; H -2.414 1.224 1.824; H -2.810 -1.260 0.852; H -2.159 -1.217 -1.787; H -1.529 1.347 -2.451; H -1.625 2.811 -0.183; F 0.953 -1.518 -0.787; F 1.072 1.112 1.210"}}], "notes_on_the_results": {"doubts": ["In ωB97M-V, HfCpF is a mixture of spins (⟨S²⟩ is 0.41, against 0.00 for a pure singlet), and no energy is corrected for that."]}, "run_times": ["ωB97X-D3(BJ) relaxations of a neutral species, with its vibrations, and its single points in four functionals and with spin–orbit coupling, and its ions at that structure, its Hartree–Fock orbitals and its dipole in small fields, in PySCF, 2 runs (12 to 13 atoms): 990 to 2,050 s each on 8 vCPUs (AMD EPYC).", "CCSD(T) in a quadruple-zeta basis, in PySCF, 6 runs (13 atoms): 506 to 7,092 s each on 32 vCPUs (AMD EPYC, Intel Xeon).", "search over the ions' shapes, conformers and spins, with the learned potential OrbMol-v2, 4 runs (3 to 13 atoms): 18 to 75 s each on 4 vCPUs (AMD EPYC).", "ωB97X-D3(BJ) relaxations of a cation, with its vibrations, and its single points in four functionals and with spin–orbit coupling, in PySCF, 2 runs (12 to 13 atoms): 675 to 1,388 s each on 8 vCPUs (AMD EPYC).", "ωB97X-D3(BJ) relaxations of an anion, with its vibrations, and its single points in four functionals and with spin–orbit coupling, in PySCF, 2 runs (12 to 13 atoms): 1,029 to 2,509 s each on 8 vCPUs (AMD EPYC).", "ωB97X-D3(BJ) relaxations of a neutral species, with its vibrations, and its single points in four functionals and with spin–orbit coupling, and its ions at that structure, its Hartree–Fock orbitals and its dipole in small fields, in PySCF, 3 runs (1 to 10 atoms): 14 to 519 s each on 4 vCPUs (AMD EPYC).", "CCSD(T) in a quadruple-zeta basis, in PySCF, 6 runs (3 to 10 atoms): 145 to 487 s each on 8 vCPUs (AMD EPYC, Intel Xeon).", "ωB97X-D3(BJ) relaxations of a cation, with its vibrations, and its single points in four functionals and with spin–orbit coupling, in PySCF, 3 runs (1 to 10 atoms): 10 to 537 s each on 4 vCPUs (AMD EPYC).", "ωB97X-D3(BJ) relaxations of an anion, with its vibrations, and its single points in four functionals and with spin–orbit coupling, in PySCF, 3 runs (1 to 10 atoms): 13 to 441 s each on 4 vCPUs (AMD EPYC).", "search over shapes, conformers and spins, with the learned potential OrbMol-v2 (12 atoms): 38 s on 4 vCPUs (AMD EPYC).", "CCSD(T) in a quadruple-zeta basis, in PySCF, 6 runs (12 atoms): 3,410 to 5,622 s each on 16 vCPUs (AMD EPYC, Intel Xeon).", "CCSD(T) in a quadruple-zeta basis, in PySCF, 3 runs (1 atoms): 7 to 8 s each on 4 vCPUs (AMD EPYC)."]}